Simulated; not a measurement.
{"formula": "Sr2Rh5Zn5", "space_group": "Pmmm", "property": "electric field gradients and quadrupole couplings", "method": {"name": "r²SCAN", "program": "dft", "known_error": "In our tests on 74 crystals, 83 quadrupole couplings of various elements lay typically 10% from the measured ones, and within 25% four times in five, though small ones can be far off."}, "notes": ["The gradients are for atoms at rest. Vzz is the tensor's principal value of largest size. A coupling is the size of eQVzz/h, for the isotope's tabulated quadrupole moment Q (Stone, IAEA, INDC(NDS)-0833, 2021). A site's number counts its element's sites in the structure's order."], "caution": "Some of these results are doubtful; see the notes after them.", "values": {"sites": {"Sr1": {"Vzz_1e21_V_per_m2": -3.21, "asymmetry": 0.22, "isotope": "87Sr", "quadrupole_coupling_size_MHz": 23.7, "highest_NQR_line_MHz": 3.93}, "Sr2": {"Vzz_1e21_V_per_m2": 1.93, "asymmetry": 0.67, "isotope": "87Sr", "quadrupole_coupling_size_MHz": 14.3, "highest_NQR_line_MHz": 2.29}, "Rh1": {"Vzz_1e21_V_per_m2": 6.35, "asymmetry": 0.56}, "Rh2": {"Vzz_1e21_V_per_m2": -7.33, "asymmetry": 0.6}, "Zn1": {"Vzz_1e21_V_per_m2": -8.89, "asymmetry": 0.21, "Vzz_axis": "along c", "isotope": "67Zn", "quadrupole_coupling_size_MHz": 26.2, "highest_NQR_line_MHz": 7.8}, "Zn2": {"Vzz_1e21_V_per_m2": -7.58, "asymmetry": 0.12, "Vzz_axis": "along a", "isotope": "67Zn", "quadrupole_coupling_size_MHz": 22.4, "highest_NQR_line_MHz": 6.69}, "Zn3": {"Vzz_1e21_V_per_m2": -8.6, "asymmetry": 0.89, "Vzz_axis": "along a", "isotope": "67Zn", "quadrupole_coupling_size_MHz": 25.4, "highest_NQR_line_MHz": 6.83}}}, "structure": {"cell": {"a": 4.003, "b": 5.607, "c": 9.295}, "sites": [["Sr", "1a", 0, 0, 0], ["Sr", "1g", 0, 0.5, 0.5], ["Rh", "1d", 0.5, 0, 0.5], ["Rh", "4v", 0.5, 0.254, 0.2466], ["Zn", "1f", 0.5, 0.5, 0], ["Zn", "2q", 0, 0, 0.3317], ["Zn", "2r", 0, 0.5, 0.176]], "relaxed_in": "r²SCAN", "starting_structure": "a guess, made by putting other elements into another crystal's structure, and relaxing or resizing it with learned potentials"}, "ground_state": {"method": "r²SCAN", "program": "dft", "energy_above_hull_meV_per_atom": 4, "magnetic_order": "none"}, "notes_on_the_results": {"notes": ["At Sr1, Sr2, Rh1 and Rh2, a coarser mesh of k-points may change the gradient by up to a quarter, or by 0.04 × 10²¹ V/m² where it is small.", "Where the asymmetry is near 1, Vzz's sign and axis say little."]}, "run_times": {"this_property": ["r²SCAN single point with electric field gradients (12 atoms, 880 k-points): 18 s on 16 vCPUs (AMD EPYC).", "r²SCAN single point with electric field gradients (12 atoms, 420 k-points): 38 s on 4 vCPUs (AMD EPYC).", "Together these used 7.3 vCPU-minutes."]}}